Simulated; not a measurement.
{"property": "how strain changes a point defect's energies", "host": "fcc Cu", "formula": "Cu", "defect": "Ag on a site of Cu", "symbol": "Ag_Cu", "method": "Plane-wave PAW DFT, in a supercell of 108 sites with 6×6×6 k-points, Methfessel–Paxton smearing of 0.2 eV and the defect's own symmetry, at 0 K and without vibrations, dispersion or spin–orbit coupling. It started on that site and was rattled and relaxed, and no other site was searched. PBEsol relaxed the atoms to 0.005 eV/Å without strain, and to 0.01 at each strain of the series. r²SCAN and RPBE each moved the atoms again, without strain. Each method has its own lattice and elastic constants, and its cutoff's middle is 390 eV in PBEsol, 450 eV in r²SCAN and 390 eV in RPBE. Each relaxed cell was searched for lower electronic states of that symmetry. A strained one starts from the unstrained structure and magnetic order, so another form may come lower under strain. Dipoles come from the stress less the perfect supercell's, averaged over the defect's own symmetry.", "known_error": "On about 4×4×4 k-points the main method (PBEsol, or RPBE in Fe, Co and Ni) missed 63 measured volumes of solutes and vacancies in elemental metals by just over 25% of their mean size on average, with every clear sign right, which narrowly fails a mark that was set beforehand. It was worst in iron and for both vacancies that were checked, whose contractions came out about twice the measured ones. No compound was checked. The series' departures from straight lines depend on the k-mesh, and are unsure.", "definitions": "Strain and stress are positive in tension. The conventional cell's a lies along x and its b in the plane of x and y, and tensors are listed as xx, yy, zz, yz, xz and xy. The elastic dipole is minus the formation energy's slope in the strain, with the atoms' chemical potentials fixed. The relaxation volume is that energy's slope in the pressure, where 1 Å³ is 6.24 meV/GPa. It's the crystal's change of volume at a fixed number of sites. An atom's listed neighbours are only its nearest, and may leave out bonds that are over about a tenth longer. Under biaxial strain the crystal is a film on the named plane with a free face, and under uniaxial stress a bar along the named direction with free sides, both by linear elasticity.", "notes": [], "host_crystal": {"space_group": "Fm-3m", "a_b_c_Å": {"PBEsol": [3.563, 3.563, 3.563], "r²SCAN": [3.576, 3.576, 3.576], "RPBE": [3.673, 3.673, 3.673]}, "volume_per_atom_Å3": {"PBEsol": 11.31, "r²SCAN": 11.43, "RPBE": 12.39}, "bulk_modulus_GPa": {"PBEsol": 168, "r²SCAN": 163, "RPBE": 124}, "elastic_constants_in_PBEsol_GPa": {"C11": 210, "C12": 148, "C44": 93}}, "structure_in_PBEsol": {"point_group_within_0.04_Å": "m-3m", "in_words": "One Ag has 12 Cu at 2.58 Å, and lies on a site of Cu, which in the perfect crystal has 12 neighbours at a mean 2.52 Å.", "nearest_atoms_Å": ["Ag 0.00 0.00 0.00", "Cu 1.82 1.82 0.00", "Cu 1.82 0.00 1.82", "Cu 1.82 0.00 -1.82", "Cu -1.82 1.82 0.00", "Cu -1.82 -1.82 0.00", "Cu 0.00 -1.82 -1.82", "Cu -1.82 0.00 1.82", "Cu 0.00 1.82 1.82", "Cu 0.00 -1.82 1.82", "Cu 1.82 -1.82 0.00", "Cu -1.82 0.00 -1.82", "Cu 0.00 1.82 -1.82"]}, "Bader_charges_and_volumes_in_PBEsol": "Ag -0.19 e and 14.7 Å³", "elastic_dipole_eV": {"PBEsol": [6.1, 6.1, 6.1, 0.0, 0.0, 0.0], "r²SCAN": [6.3, 6.3, 6.3, 0.0, 0.0, 0.0], "RPBE": [5.1, 5.1, 5.1, 0.0, 0.0, 0.0]}, "relaxation_volume_Å3": {"PBEsol": 5.8, "r²SCAN": 6.3, "RPBE": 6.6}, "slopes_of_the_formation_energy": {"meV_per_%_of_biaxial_strain": {"(1 1 1)": {"PBEsol": -78, "r²SCAN": -82, "RPBE": -67}}, "meV_per_%_of_strain_under_uniaxial_stress": {"[1 0 0]": {"PBEsol": -11, "r²SCAN": -11, "RPBE": -10}}}, "agreement_of_the_methods": "Each of the defect's volumes and slopes has 3 methods. Of the 3 that aren't close to zero, they agree on every sign, and their range is a median 12% of the largest size.", "series_in_PBEsol": {"hydrostatic_pressure": {"volume_change_%": [-1.5, 0.0, 1.5], "pressure_GPa": [2.62, 0.0, -2.42], "defect": {"change_in_formation_energy_meV": [94, 0, -90], "mean_distance_from_Ag_to_its_12_nearest_Cu_Å": [2.567, 2.58, 2.593]}}, "biaxial_strain_on_(1 1 1)": {"strain_%": [-2.0, -1.0, 0.0, 1.0, 2.0], "stress_GPa": [-7.39, -3.45, 0.0, 3.0, 5.59], "volume_change_per_unit_strain": 1.28, "defect": {"change_in_formation_energy_meV": [171, 82, 0, -75, -144], "mean_distance_from_Ag_to_its_12_nearest_Cu_Å": [2.556, 2.568, 2.58, 2.591, 2.602]}}, "uniaxial_stress_along_[1 0 0]": {"strain_%": [-1.0, 0.0, 1.0], "stress_GPa": [-0.84, 0.0, 0.92], "volume_change_per_unit_strain": 0.17, "defect": {"change_in_formation_energy_meV": [11, 0, -10], "mean_distance_from_Ag_to_its_12_nearest_Cu_Å": [2.578, 2.58, 2.581]}}}, "run_times": ["PBEsol relaxation, in the DFT code (108 atoms): 43 s on 16 vCPUs (AMD EPYC).", "PBEsol relaxation and search for lower states of the perfect supercell, in the DFT code (108 atoms): 97 s on 16 vCPUs (AMD EPYC).", "PBEsol relaxation and search for lower states, in the DFT code (108 atoms): 164 s on 16 vCPUs (AMD EPYC).", "PBEsol relaxations and searches for lower states under strain of the perfect supercell, in the DFT code, 3 runs (108 atoms): 188 to 778 s each on 16 vCPUs (AMD EPYC).", "PBEsol relaxations and searches for lower states under strain, in the DFT code, 3 runs (108 atoms): 284 to 989 s each on 16 vCPUs (AMD EPYC).", "r²SCAN relaxation and search for lower states of the perfect supercell, in the DFT code (108 atoms): 186 s on 16 vCPUs (AMD EPYC).", "r²SCAN relaxation and search for lower states, in the DFT code (108 atoms): 309 s on 16 vCPUs (AMD EPYC).", "RPBE relaxation and search for lower states of the perfect supercell, in the DFT code (108 atoms): 114 s on 16 vCPUs (AMD EPYC).", "RPBE relaxation and search for lower states, in the DFT code (108 atoms): 187 s on 16 vCPUs (AMD EPYC)."]}